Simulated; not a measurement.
{"formula": "EuPtSbO6", "space_group": "P-31c", "property": "relaxed structure and formation energy", "method": {"name": "r²SCAN", "program": "our DFT code", "known_error": "On oxides and halides in our tests, it missed measured formation enthalpies by 0.07 eV per atom and volumes by 1% on average. Its competing phases and elements may have used any of our builds. Put on one zero, their energies agreed within 0.13 meV per atom in nine of ten, but about one magnetic run in fifty ended in another state."}, "notes": ["A learned potential took the relaxation's first steps, and DFT finished it. No distortion of lower symmetry was looked for, except any that an order of spins or orbitals brings, so the crystal may be unstable against one.", "The values with spin–orbit coupling rest on a further run, with no atom moved and the spins started along c. All the others leave it out. In our tests on six compounds, our DFT code and VASP differed by 0.01 eV per atom on average in the coupling's effect on the formation energy.", "The hull is built from a list of measured and predicted phases of these elements, in the same method. Most of those were relaxed by a learned potential and then loosely by DFT, which in a few left the potential's cell as it was.", "In our tests the cohesive energies of 22 transition metals missed by 0.4 eV per atom on average, and a compound carries its elements' errors in proportion.", "Our list of phases has no other structure of this formula, so none was compared.", "r²SCAN puts Eu's filled 4f levels too high, which narrows the gap of a compound of divalent Eu or closes it, and its volume can be 5% too small. It also binds trivalent Eu too weakly, by about 0.6 eV for each Eu atom beyond its usual error, in our test against measurement.", "Beside the open 4f shell of trivalent Ce, Eu or Yb, the gap in r²SCAN usually opens at the 4f levels, and was 4 to 8 times too narrow in our tests on five oxides.", "r²SCAN can choose the wrong magnetic order, or give one to a crystal that really has none."], "caution": "Some of these results are doubtful; see the notes after them.", "structure": {"cell": {"a": 5.249, "c": 10.01}, "sites": [["Eu", "2b", 0, 0, 0], ["Pt", "2c", "1/3", "2/3", 0.25], ["Sb", "2d", "2/3", "1/3", 0.25], ["O", "12i", 0.0017, 0.3617, 0.6414]], "relaxed_in": "r²SCAN", "before_relaxation": {"source": "a guess, made by putting other elements into another crystal's structure, and relaxing or resizing it with learned potentials", "space_group": "P-31c", "cell": {"a": 5.236, "c": 10.094}, "sites": [["Eu", "2b", 0, 0, 0], ["Pt", "2c", "1/3", "2/3", 0.25], ["Sb", "2d", "2/3", "1/3", 0.25], ["O", "12i", 0.0025, 0.361, 0.6417]]}}, "values": {"formation_energy_eV_per_atom": -1.769, "energy_above_hull_meV_per_atom": 0, "cohesive_energy_eV_per_atom": 4.82, "band_gap_eV": 0.1, "gap_is_direct": false, "least_direct_gap_eV": 0.14, "density_g_per_cm3": 7.85, "volume_Å3_per_atom": 13.27, "magnetic_order": "ferromagnetic", "kind_of_order_is_decided_in_this_method": true, "net_moment_μB_per_formula_unit": 6.0, "formation_energy_with_spin_orbit_eV_per_atom": -1.783, "band_gap_with_spin_orbit_eV": 0.1, "dimensions_of_bonding": 3, "is_polar": false, "nearest_neighbours_Å": {"Sb–O": 2.0, "Pt–O": 2.01, "Eu–O": 2.36}, "neighbours": {"Eu": "6 O at 2.36 Å [EuO₆ octahedron]", "Pt": "6 O at 2.01 Å [PtO₆ octahedron, angles 81 to 93°]", "Sb": "6 O at 2.00 Å [SbO₆ octahedron, angles 82 to 93°]", "O": "1 Sb at 2.00 Å, 1 Pt at 2.01 Å (Sb–O–Pt 98°) and 1 Eu at 2.36 Å"}, "shortest_distances_of_other_pairs_Å": {"Pt–Sb": 3.03, "Eu–Pt": 3.93, "Eu–Sb": 3.93}, "lowest_mixture_of_other_formulas": [{"formula": "EuSbO4", "space_group": "P2_1/c", "share_of_atoms": 0.667, "formation_energy_eV_per_atom": -2.328, "structure_is_from": "the Materials Project"}, {"formula": "PtO2", "space_group": "Pnnm", "share_of_atoms": 0.333, "formation_energy_eV_per_atom": -0.625, "structure_is_from": "the Materials Project"}], "energy_above_that_mixture_meV_per_atom": -9}, "notes_on_the_results": {"notes": ["Through its 6 O, Eu shares corners with 6 Pt and 6 Sb. Through its 6 O, Pt shares edges with 3 Sb, and corners with 6 Eu. Through its 6 O, Sb shares edges with 3 Pt, and corners with 6 Eu.", "The formation energy is relative to distorted bcc Eu (antiferromagnetic in r²SCAN), fcc Pt, rhombohedral Sb and O₂ molecules.", "The relaxed crystal is itself among the listed phases, one built by analogy with a form of BiPtSbO₆.", "Its Eu has a moment of about 6 μB, which marks it as trivalent, or nearly so. The real trivalent ion has no moment in its ground state, since its orbital moment, which is left out here, cancels its spin. r²SCAN also puts its one empty majority-spin 4f level at or just above the Fermi level, which closes any real gap or makes it far too narrow.", "A distortion to a lower symmetry strains the crystal by up to 0.5% and shifts atoms by up to 0.01 Å, which is averaged out in the structure that is given.", "The band gap is indirect, from a point near k = (0.48, −0.02, 0.24) to a point near k = (0.19, 0.19, 0.44). Both edges of the gap belong to the majority spin. The least direct gap within one spin lies at a point near k = (0.47, −0.22, 0.5). Here k is in the reciprocal axes of the conventional cell.", "Spin–orbit coupling changes the gap by at most a third, and on average narrows the direct gaps by under a third of the least one, so the bands are taken not to be inverted by it."]}, "run_times": {"relaxation_and_ground_state": ["The learned potential PET-OMat, first guess at the structure, which DFT may not use (18 atoms): 9 s on 4 vCPUs (Intel Xeon).", "Our DFT code, r²SCAN single point, 6 runs (18 atoms, spin-polarised): from 15 s to 29 s (both of those: 75 k-points, light settings) on 4 vCPUs (AMD EPYC), summing to 2.1 min.", "Our DFT code, r²SCAN single point, 2 runs (spin-polarised): 57 s (18 atoms, 500 k-points) and 81 s (36 atoms, 48 k-points, light settings) on 16 vCPUs (Intel Xeon).", "Our DFT code, r²SCAN relaxation (18 atoms, 196 k-points, spin-polarised, 5 steps): 1.8 min on 16 vCPUs (Intel Xeon).", "Our DFT code, r²SCAN single point, 18 runs (spin-polarised): from 6 s (18 atoms, 75 k-points, light settings) to 2.5 min (36 atoms, 96 k-points) on 16 vCPUs, summing to 15 min.", "Our DFT code, r²SCAN relaxation, 4 runs (spin-polarised): from 22 s (18 atoms, 160 k-points, 2 steps) to 86 s (36 atoms, 48 k-points, 5 steps) on 16 vCPUs, summing to 2.9 min.", "Our DFT code, r²SCAN single point with band energies, 4 runs (18 atoms, spin-polarised): from 12 s (48 k-points, bands at 22 k-points) to 42 s (160 k-points, bands at 165 k-points) on 16 vCPUs, summing to 1.9 min.", "Our DFT code, r²SCAN+SOC single point with band energies, 2 runs (18 atoms, 48 k-points): 50 s (with a search for the band edges over many further k-points) and 61 s (bands at 22 k-points) on 16 vCPUs.", "Together these used 6.9 vCPU-hours."]}}